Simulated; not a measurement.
{"formula": "C25H27N3O4", "space_group": "P1", "property": "relaxed structure and formation energy", "method": {"name": "r²SCAN+rVV10", "program": "dft", "known_error": "On molecular and organic crystals with hydrogen in our tests, none with a Hubbard U, it put 14 formation energies 0.1 eV per atom below their measured enthalpies, and made volumes 5% too small, on average. Its competing phases and elements may have used any of our builds. Put on one zero, their energies agreed within 0.13 meV per atom in nine of ten, but about one magnetic run in fifty ended in another state."}, "notes": ["The hull is built from a list of measured and predicted phases of these elements, in the same method. Most of those were relaxed by a learned potential and then loosely by DFT, which in a few left the potential's cell as it was.", "The formation energy leaves out zero-point energy, which matters with so much hydrogen, and in our tests those of compounds rich in N–H bonds lay 0.06 to 0.19 eV per atom below their measured enthalpies.", "The cohesive energy is relative to free atoms, and not to free molecules.", "An organic compound can lie far above the hull and still keep, since its bonds change only over high barriers.", "The groups are judged by their atoms' distances, and leave out bonds to metals.", "A label such as C1 counts that element's sites, in the structure's order.", "The formation energy is relative to graphite, H₂ molecules, O₂ molecules and N₂ molecules.", "Our list of phases has no other structure of this formula, so none was compared.", "In a crystal of molecules, the gap in r²SCAN+rVV10 was typically 35 to 45% narrower than by G₀W₀ in our tests."], "values": {"formation_energy_eV_per_atom": -0.133, "energy_above_hull_meV_per_atom": 216, "cohesive_energy_eV_per_atom": 4.91, "band_gap_eV": 2.33, "gap_is_direct": true, "least_direct_gap_eV": 2.33, "density_g_per_cm3": 1.33, "volume_Å3_per_atom": 9.16, "magnetic_order": "none", "covalent_groups_of_non_metals_per_formula_unit": {"C25H27N3O4": 1}, "dimensions_of_bonding": 0, "is_polar": true, "nearest_neighbours_Å": {"H–N": 1.01, "C–H": 1.08, "C–O": 1.23, "O–N": 1.23, "C–N": 1.33, "C–C": 1.38}, "neighbours": {"C1": "1 H at 1.09 Å and 3 C (1 at 1.51, 1 at 1.53 and 1 at 1.55 Å)", "C2, C4, C5, C6, C7, C8, C12, C14, C16, C17, C20 and C23": "1 H at 1.08 to 1.09 Å and 2 C at 1.38 to 1.40 Å (C–C–C 117 to 121°)", "C3": "2 H at 1.09 Å (106° apart) and 2 C at 1.50 and 1.53 Å (C–C–C 117°)", "C9, C11 and C15": "3 H at 1.09 Å and 1 C at 1.52 Å", "C10 and C24": "3 C at 1.39 to 1.51 Å", "C13": "1 O at 1.48 Å and 3 C at 1.52 Å", "C18": "2 O at 1.23 and 1.34 Å and 1 N at 1.35 Å", "C19": "1 H at 1.08 Å, 1 N at 1.33 Å and 1 C at 1.39 Å (N–C–C 122°)", "C21 and C25": "2 C at 1.39 to 1.51 Å and 1 N at 1.34 to 1.46 Å", "C22": "1 H at 1.09 Å, 1 N at 1.45 Å and 2 C at 1.51 and 1.55 Å", "H1, H2, H3, H4, H5, H6, H7, H8, H9, H10, H11, H12, H13, H14, H15, H16, H17, H18, H19, H20, H21, H22, H23, H24, H25 and H27": "1 C at 1.08 to 1.09 Å", "H26": "1 N at 1.01 Å, facing 1 O at 2.27 Å (N–H···O 147°)", "O1": "1 C at 1.23 Å", "O2 and O4": "1 N at 1.23 Å", "O3": "2 C at 1.34 and 1.48 Å (120° apart)", "N1": "2 O at 1.23 Å (124° apart) and 1 C at 1.46 Å", "N2": "2 C at 1.33 and 1.34 Å (119° apart)", "N3": "1 H at 1.01 Å and 2 C at 1.35 and 1.45 Å (C–N–C 121°)"}, "lowest_mixture_of_other_formulas": [{"formula": "C", "share_of_atoms": 0.381}, {"formula": "NH3·H2O", "space_group": "Pbca", "share_of_atoms": 0.356, "formation_energy_eV_per_atom": -0.675}, {"formula": "CH4", "space_group": "I-43m", "share_of_atoms": 0.212, "formation_energy_eV_per_atom": -0.258, "structure_is_from": "the Materials Project"}, {"formula": "H2O", "space_group": "R-3", "share_of_atoms": 0.051, "formation_energy_eV_per_atom": -1.067, "structure_is_from": "the Materials Project"}], "energy_above_that_mixture_meV_per_atom": 216}, "structure": {"cell": {"a": 5.416, "b": 9.976, "c": 10.288, "alpha": 97.84, "beta": 100.97, "gamma": 89.32}, "sites": [["C", "1a", 0, 0, 0], ["C", "1a", -0.0058, 0.2642, 0.7664], ["C", "1a", 0.0046, 0.0361, 0.1502], ["C", "1a", 0.0135, 0.5194, 0.1194], ["C", "1a", 0.066, 0.1534, 0.8315], ["C", "1a", 0.0838, 0.6793, 0.973], ["C", "1a", 0.1318, 0.219, 0.3443], ["C", "1a", 0.1497, 0.5625, 0.0304], ["C", "1a", 0.1338, 0.9291, 0.4997], ["C", "1a", 0.174, 0.1522, 0.222], ["C", "1a", 0.18, 0.6777, 0.511], ["C", "1a", 0.2902, 0.3235, 0.4152], ["C", "1a", 0.3053, 0.8076, 0.4936], ["C", "1a", 0.3778, 0.1942, 0.1724], ["C", "1a", 0.4061, 0.7908, 0.3643], ["C", "1a", 0.4944, 0.364, 0.3648], ["C", "1a", 0.5364, 0.2989, 0.2429], ["C", "1a", 0.529, 0.8508, 0.7251], ["C", "1a", 0.6554, 0.2926, 0.8882], ["C", "1a", 0.745, 0.7123, 0.0945], ["C", "1a", 0.7859, 0.3348, 0.797], ["C", "1a", 0.8061, 0.8831, 0.9441], ["C", "1a", 0.81, 0.5946, 0.1507], ["C", "1a", 0.8803, 0.7554, 0.0051], ["C", "1a", 0.9293, 0.1185, 0.9247], ["H", "1a", -0.016, 0.9166, 0.4111], ["H", "1a", 0.0608, 0.9455, 0.1971], ["H", "1a", 0.0287, 0.6492, 0.4253], ["H", "1a", 0.0669, 0.4283, 0.1638], ["H", "1a", 0.0469, 0.9394, 0.5875], ["H", "1a", 0.0958, 0.2972, 0.6951], ["H", "1a", 0.1019, 0.6879, 0.6017], ["H", "1a", 0.1837, 0.9641, 0.9816], ["H", "1a", 0.1915, 0.7109, 0.9032], ["H", "1a", 0.2259, 0.0931, 0.8118], ["H", "1a", 0.2512, 0.3751, 0.5089], ["H", "1a", 0.2395, 0.0215, 0.4993], ["H", "1a", 0.3103, 0.5057, 0.0061], ["H", "1a", 0.2539, 0.7609, 0.2794], ["H", "1a", 0.3171, 0.597, 0.5153], ["H", "1a", 0.4184, 0.1462, 0.0779], ["H", "1a", 0.492, 0.8854, 0.351], ["H", "1a", 0.4916, 0.347, 0.9116], ["H", "1a", 0.548, 0.7122, 0.3666], ["H", "1a", 0.6187, 0.4453, 0.4204], ["H", "1a", 0.5851, 0.7703, 0.1189], ["H", "1a", 0.626, 0.9167, 0.969], ["H", "1a", 0.6945, 0.3277, 0.2016], ["H", "1a", 0.6996, 0.5616, 0.2183], ["H", "1a", 0.8127, 0.0574, 0.1654], ["H", "1a", 0.9136, 0.843, 0.7535], ["H", "1a", 0.9717, 0.1891, 0.3836], ["O", "1a", 0.3366, 0.8619, 0.7723], ["O", "1a", 0.516, 0.5124, 0.7643], ["O", "1a", 0.5382, 0.8329, 0.5949], ["O", "1a", 0.8311, 0.4942, 0.6609], ["N", "1a", 0.7054, 0.4558, 0.7364], ["N", "1a", 0.7254, 0.1864, 0.9504], ["N", "1a", 0.7645, 0.8599, 0.7995]], "relaxed_in": "r²SCAN+rVV10", "before_relaxation": {"source": "a measured one from the Crystallography Open Database", "space_group": "P1", "cell": {"a": 5.541, "b": 10.076, "c": 10.4, "alpha": 97.85, "beta": 100.31, "gamma": 90.16}, "sites": [["C", "1a", 0, 0, 0], ["C", "1a", 0.0017, 0.2616, 0.7689], ["C", "1a", 0.0051, 0.0361, 0.1492], ["C", "1a", 0.0216, 0.524, 0.1161], ["C", "1a", 0.0706, 0.1532, 0.8353], ["C", "1a", 0.085, 0.6837, 0.971], ["C", "1a", 0.1278, 0.2192, 0.3404], ["C", "1a", 0.1526, 0.5679, 0.0271], ["C", "1a", 0.1694, 0.9336, 0.5052], ["C", "1a", 0.1731, 0.152, 0.2206], ["C", "1a", 0.1887, 0.6855, 0.5168], ["C", "1a", 0.2837, 0.3232, 0.4113], ["C", "1a", 0.3257, 0.8101, 0.4997], ["C", "1a", 0.3764, 0.1926, 0.1732], ["C", "1a", 0.427, 0.7895, 0.3721], ["C", "1a", 0.4859, 0.362, 0.3634], ["C", "1a", 0.5311, 0.2969, 0.2438], ["C", "1a", 0.5412, 0.8524, 0.7292], ["C", "1a", 0.6677, 0.2887, 0.8877], ["C", "1a", 0.7561, 0.7111, 0.0932], ["C", "1a", 0.798, 0.3287, 0.7973], ["C", "1a", 0.8109, 0.8831, 0.9452], ["C", "1a", 0.8241, 0.5953, 0.1492], ["C", "1a", 0.8856, 0.7558, 0.0041], ["C", "1a", 0.9329, 0.1183, 0.9262], ["H", "1a", 0.0317, 0.9235, 0.4283], ["H", "1a", 0.0547, 0.9555, 0.1913], ["H", "1a", 0.0617, 0.6635, 0.4393], ["H", "1a", 0.0747, 0.4401, 0.1526], ["H", "1a", 0.0877, 0.9435, 0.5893], ["H", "1a", 0.0927, 0.2895, 0.7033], ["H", "1a", 0.1187, 0.6955, 0.5993], ["H", "1a", 0.1657, 0.9713, 0.9823], ["H", "1a", 0.1797, 0.7105, 0.9072], ["H", "1a", 0.2097, 0.0995, 0.8163], ["H", "1a", 0.2407, 0.3655, 0.4963], ["H", "1a", 0.2817, 0.0165, 0.5013], ["H", "1a", 0.2957, 0.516, 0.0024], ["H", "1a", 0.2997, 0.7705, 0.2963], ["H", "1a", 0.3067, 0.6095, 0.5183], ["H", "1a", 0.4117, 0.1507, 0.0917], ["H", "1a", 0.5097, 0.8745, 0.3603], ["H", "1a", 0.5207, 0.3355, 0.9034], ["H", "1a", 0.5247, 0.7075, 0.3683], ["H", "1a", 0.6037, 0.4345, 0.4173], ["H", "1a", 0.6177, 0.7585, 0.1153], ["H", "1a", 0.6537, 0.9093, 0.968], ["H", "1a", 0.6737, 0.3205, 0.2073], ["H", "1a", 0.7317, 0.5665, 0.2133], ["H", "1a", 0.8347, 0.0542, 0.162], ["H", "1a", 0.8927, 0.8408, 0.7616], ["H", "1a", 0.9847, 0.1956, 0.38], ["O", "1a", 0.3531, 0.8648, 0.7752], ["O", "1a", 0.5266, 0.4983, 0.7557], ["O", "1a", 0.5514, 0.8322, 0.6001], ["O", "1a", 0.8443, 0.4852, 0.6604], ["N", "1a", 0.7166, 0.4462, 0.7332], ["N", "1a", 0.7342, 0.1841, 0.9515], ["N", "1a", 0.7691, 0.8603, 0.8017]]}}, "measured": ["Measured at 120 K: a = 5.541 Å, b = 10.076 Å, c = 10.400 Å, α = 97.85°, β = 100.31° and γ = 90.16° (Journal of the American Chemical Society, 2012; COD 4118866). The relaxed volume is 4.5% smaller. In the measured cell, the relaxed fractional coordinates put every atom but H within 0.17 Å of its measured place, and every H within 0.27 Å. A measured place of H is often rough, above all where it was found with X-rays, which hardly see H and put it too near the atom that it is bonded to."], "notes_on_the_results": {"notes": ["DFT reaches this structure both by itself and after a learned potential has taken the relaxation's first steps. No distortion of lower symmetry was looked for, except any that an order of spins or orbitals brings, so the crystal may be unstable against one.", "The strongest bonds, judged by their lengths, form separate C₂₅H₂₇O₄N₃ groups, and the shortest contact between those is H–H at 2.08 Å. Between atoms other than H it is O–N at 3.16 Å.", "No moments survive from a start with parallel spins.", "The band gap is direct, at the zone-boundary point k = (0.5, 0, −0.5). The valence bands are as high at the zone-boundary point k = (0.5, 0, 0), to within 0.01 eV. Here k is in the reciprocal axes of the conventional cell."]}, "run_times": {"relaxation_and_ground_state": ["The learned potential PET-MAD, first guess at the structure, which DFT may not use (59 atoms): 64 s on 4 vCPUs (AMD EPYC).", "r²SCAN+rVV10 single point, 2 runs (59 atoms, 16 k-points, spin-polarised): 17 to 30 s each on 16 vCPUs (Intel Xeon).", "r²SCAN+rVV10 relaxation, 3 runs (59 atoms): from 35 s (12 k-points, 11 steps) to 78 s (16 k-points, 14 steps) on 16 vCPUs (Intel Xeon), summing to 2.7 min.", "r²SCAN+rVV10 single point with band energies, 2 runs (59 atoms, 20 k-points): 37 s (bands at 45 k-points) and 58 s (bands at 107 k-points) on 16 vCPUs (Intel Xeon).", "Together these used 85 vCPU-minutes."]}}